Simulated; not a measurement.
{"formula": "K2MnBr4", "space_group": "P2_1/m", "property": "magnetic ground state among collinear orders", "method": {"name": "r²SCAN+U+rVV10 (U = 1.7 eV on Mn)", "program": "dft", "known_error": "On oxides and halides with a U in our tests, it told rightly whether a magnet has a net moment or is an antiferromagnet in 158 of 184, missed measured ordered moments by 0.3 μB on average, and gave an order to 10 of 11 that really have none. Its competing phases and elements may have used any of our builds. Put on one zero, their energies agreed within 0.13 meV per atom in nine of ten, but about one magnetic run in fifty ended in another state."}, "notes": ["The moments are spins alone, and a site's is that within a sphere whose radius is about 0.4 of its atom's shortest bond.", "In our tests on five chlorides and bromides, the gap in r²SCAN with a U was up to 1.5 eV too narrow."], "caution": "Some of these results are doubtful; see the notes after them.", "values": {"magnetic_order": "antiferromagnetic", "kind_of_order_is_decided_in_this_method": true, "net_moment_μB_per_formula_unit": 0.0, "site_moments_μB": {"Mn": [4.39, -4.39]}, "list_of_orders": [{"order": "the ground state's order (spins opposed in half of the Mn–Mn pairs at 5.76 Å, half at 6.55 Å and all at 7.40 Å)", "energy_meV_per_magnetic_atom": -0.8}, {"order": "spins opposed in half of the Mn–Mn pairs at 5.76 Å, half at 6.55 Å and half at 7.40 Å", "energy_meV_per_magnetic_atom": -0.7}, {"order": "spins opposed in all of the Mn–Mn pairs at 5.76 Å, none at 6.55 Å and half at 7.40 Å", "energy_meV_per_magnetic_atom": -0.6}, {"order": "spins opposed in all of the Mn–Mn pairs at 5.76 Å, all at 6.55 Å and half at 7.40 Å", "energy_meV_per_magnetic_atom": -0.5}, {"order": "parallel spins", "energy_meV_per_magnetic_atom": 0}]}, "structure": {"cell": {"a": 7.398, "b": 7.396, "c": 8.925, "beta": 108.2}, "sites": [["K", "2e", 0.2182, 0.25, 0.0554], ["K", "2e", 0.2577, 0.25, 0.5639], ["Mn", "2e", 0.7687, 0.25, 0.1978], ["Br", "2e", 0.5761, 0.25, 0.3819], ["Br", "2e", 0.5804, 0.25, 0.9115], ["Br", "4f", -0.0025, 0.4937, 0.7415]], "relaxed_in": "r²SCAN+U+rVV10 (U = 1.7 eV on Mn)", "starting_structure": "a calculated one, made by putting other elements into a structure from the Materials Project or the Crystallography Open Database and relaxing it with the learned potential PET-OMat"}, "ground_state": {"method": "r²SCAN+U+rVV10", "program": "dft", "energy_above_hull_meV_per_atom": 34}, "notes_on_the_results": {"notes": ["By their coarse meshes of k-points, the list's energies can be several meV off.", "The lowest orders that were compared lie within 1 meV per magnetic atom of each other, so in this method the crystal would order only below about 10 K, if at all, unless other pairs of spins couple more strongly.", "Spins are opposed in half of the Mn–Mn pairs at 5.76 Å and in half at 6.55 Å. The spins form alternating (110) layers, 5.1 Å apart.", "This is the lowest state found from ten collinear starts. The list's distances and energies, per Mn, are from rougher runs with fewer k-points, on the structure relaxed from parallel spins. With the full k-points, and relaxed only where that promised a gain, this state lies 0.8 meV per Mn below parallel spins. Relaxing this order promised next to no gain, so its structure is the one to which the parallel start relaxed. The list leaves out further states, from −0.4 up."]}}